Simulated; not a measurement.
{"formula": "C24H14F12N4O8Rh2", "space_group": "P-1", "property": "electric field gradients and quadrupole couplings", "method": {"name": "r²SCAN+rVV10", "program": "dft", "known_error": "In our tests on 74 crystals, 83 quadrupole couplings of various elements lay typically 10% from the measured ones, and within 25% four times in five, though small ones can be far off."}, "notes": ["The gradients are for atoms at rest. Vzz is the tensor's principal value of largest size. A coupling is the size of eQVzz/h, for the isotope's tabulated quadrupole moment Q (Stone, IAEA, INDC(NDS)-0833, 2021). A site's number counts its element's sites in the structure's order.", "Our tests had no ²H, and no ¹⁴N in a molecule. Where water or a CH₃, NH₃ or NH₄ group turns, a measured coupling is an average, and can be far smaller."], "caution": "Some of these results are doubtful; see the notes after them.", "values": {"sites": {"Rh": {"Vzz_1e21_V_per_m2": -13.4, "asymmetry": 0.35}, "C1": {"Vzz_1e21_V_per_m2": 2.92, "asymmetry": 0.37}, "C2": {"Vzz_1e21_V_per_m2": -3.67, "asymmetry": 0.08}, "C3": {"Vzz_1e21_V_per_m2": -2.72, "asymmetry": 0.27}, "C4": {"Vzz_1e21_V_per_m2": 1.04, "asymmetry": 0.52}, "C5": {"Vzz_1e21_V_per_m2": 3.47, "asymmetry": 0.69}, "C6": {"Vzz_1e21_V_per_m2": 3.1, "asymmetry": 0.06}, "C7": {"Vzz_1e21_V_per_m2": 2.89, "asymmetry": 0.31}, "C8": {"Vzz_1e21_V_per_m2": 3.0, "asymmetry": 0.16}, "C9": {"Vzz_1e21_V_per_m2": 3.65, "asymmetry": 0.42}, "C10": {"Vzz_1e21_V_per_m2": 3.0, "asymmetry": 0.17}, "C11": {"Vzz_1e21_V_per_m2": -3.73, "asymmetry": 0.08}, "C12": {"Vzz_1e21_V_per_m2": 2.52, "asymmetry": 0.48}, "O1": {"Vzz_1e21_V_per_m2": 9.33, "asymmetry": 0.92, "isotope": "17O", "quadrupole_coupling_size_MHz": 5.78, "highest_NQR_line_MHz": 1.55}, "O2": {"Vzz_1e21_V_per_m2": 9.65, "asymmetry": 0.76, "isotope": "17O", "quadrupole_coupling_size_MHz": 5.97, "highest_NQR_line_MHz": 1.64}, "O3": {"Vzz_1e21_V_per_m2": 9.56, "asymmetry": 0.82, "isotope": "17O", "quadrupole_coupling_size_MHz": 5.92, "highest_NQR_line_MHz": 1.61}, "O4": {"Vzz_1e21_V_per_m2": 9.52, "asymmetry": 0.84, "isotope": "17O", "quadrupole_coupling_size_MHz": 5.89, "highest_NQR_line_MHz": 1.6}, "N1": {"Vzz_1e21_V_per_m2": -3.38, "asymmetry": 0.89, "Vzz_axis": "towards a neighbouring C", "isotope": "14N", "quadrupole_coupling_size_MHz": 1.67, "highest_NQR_line_MHz": 1.62}, "N2": {"Vzz_1e21_V_per_m2": -7.69, "asymmetry": 0.36, "Vzz_axis": "at 66° to its shortest bond (to C)", "isotope": "14N", "quadrupole_coupling_size_MHz": 3.8, "highest_NQR_line_MHz": 3.19}, "H1": {"Vzz_1e21_V_per_m2": 2.76, "asymmetry": 0.04, "isotope": "2H", "quadrupole_coupling_size_MHz": 0.191, "highest_NQR_line_MHz": 0.145}, "H2": {"Vzz_1e21_V_per_m2": 2.9, "asymmetry": 0.05, "isotope": "2H", "quadrupole_coupling_size_MHz": 0.201, "highest_NQR_line_MHz": 0.153}, "H3": {"Vzz_1e21_V_per_m2": 2.79, "asymmetry": 0.04, "isotope": "2H", "quadrupole_coupling_size_MHz": 0.193, "highest_NQR_line_MHz": 0.146}, "H4": {"Vzz_1e21_V_per_m2": 2.84, "asymmetry": 0.05, "isotope": "2H", "quadrupole_coupling_size_MHz": 0.196, "highest_NQR_line_MHz": 0.15}, "H5": {"Vzz_1e21_V_per_m2": 2.88, "asymmetry": 0.06, "isotope": "2H", "quadrupole_coupling_size_MHz": 0.199, "highest_NQR_line_MHz": 0.152}, "H6": {"Vzz_1e21_V_per_m2": 2.94, "asymmetry": 0.06, "isotope": "2H", "quadrupole_coupling_size_MHz": 0.203, "highest_NQR_line_MHz": 0.155}, "H7": {"Vzz_1e21_V_per_m2": 2.76, "asymmetry": 0.09, "isotope": "2H", "quadrupole_coupling_size_MHz": 0.191, "highest_NQR_line_MHz": 0.148}, "F1": {"Vzz_1e21_V_per_m2": 27.5, "asymmetry": 0.04}, "F2": {"Vzz_1e21_V_per_m2": 27.5, "asymmetry": 0.04}, "F3": {"Vzz_1e21_V_per_m2": 27.3, "asymmetry": 0.02}, "F4": {"Vzz_1e21_V_per_m2": 27.3, "asymmetry": 0.04}, "F5": {"Vzz_1e21_V_per_m2": 27.6, "asymmetry": 0.02}, "F6": {"Vzz_1e21_V_per_m2": 27.8, "asymmetry": 0.03}}}, "structure": {"cell": {"a": 8.46, "b": 9.217, "c": 11.71, "alpha": 66.77, "beta": 87.77, "gamma": 62.06}, "sites": [["Rh", "2i", 0.0128, 0.0126, 0.0978], ["C", "2i", 0.0414, 0.6808, 0.1241], ["C", "2i", 0.0731, 0.4876, 0.2026], ["C", "2i", 0.1057, 0.0465, 0.3507], ["C", "2i", 0.2077, 0.1926, 0.6136], ["C", "2i", 0.3244, 0.0341, 0.469], ["C", "2i", 0.3195, 0.5741, 0.4481], ["C", "2i", 0.3471, 0.8587, 0.0138], ["C", "2i", 0.3622, 0.5629, 0.566], ["C", "2i", 0.3593, 0.0931, 0.5588], ["C", "2i", 0.4572, 0.5115, 0.3822], ["C", "2i", 0.4437, 0.2388, 0.9744], ["C", "2i", 0.4692, 0.941, 0.4135], ["O", "2i", 0.021, 0.735, 0.0067], ["O", "2i", 0.0447, 0.7601, 0.1892], ["O", "2i", 0.2627, 0.8779, 0.9185], ["O", "2i", 0.2872, 0.9008, 0.1023], ["N", "2i", 0.0427, 0.0361, 0.2691], ["N", "2i", 0.1545, 0.0748, 0.4398], ["H", "2i", 0.1381, 0.1159, 0.6572], ["H", "2i", 0.1793, 0.6329, 0.4068], ["H", "2i", 0.1064, 0.3222, 0.5395], ["H", "2i", 0.2574, 0.2189, 0.6834], ["H", "2i", 0.2547, 0.6126, 0.617], ["H", "2i", 0.4238, 0.5204, 0.2905], ["H", "2i", 0.4388, 0.8958, 0.3487], ["F", "2i", 0.0143, 0.5179, 0.6992], ["F", "2i", -0.0185, 0.5721, 0.8648], ["F", "2i", 0.2521, 0.3741, 0.249], ["F", "2i", 0.3658, 0.1998, 0.901], ["F", "2i", 0.3788, 0.4187, 0.9205], ["F", "2i", 0.3937, 0.1932, 0.0864]], "relaxed_in": "r²SCAN+rVV10", "starting_structure": "a measured one from the Crystallography Open Database"}, "ground_state": {"method": "r²SCAN+rVV10", "program": "dft", "energy_above_hull_meV_per_atom": 278, "magnetic_order": "none"}, "notes_on_the_results": {"notes": ["By Löwdin's projections, N1's p orbital along the axis of Vzz holds 1.42 electrons, and the two across it 1.22 each on average; N2's p orbital along the axis of Vzz holds 1.55 electrons, and the two across it 1.18 each on average. These counts move charge from anions to cations, so they compare only between sites with like neighbours, and to about 0.03 electron. In our tests such counts followed large changes of a gradient, but not always those of about 10%.", "Where the asymmetry is near 1, Vzz's sign and axis say little.", "The remaining notes are on the crystal's structure and ground state.", "In our tests on compounds of Rh, Ir, Pd, Pt or Au with oxygen or a halogen, so narrow a gap in r²SCAN+rVV10 was typically 45 to 65% narrower than HSE06's, which may itself be too wide."]}, "run_times": {"this_property": ["r²SCAN+rVV10 single point with electric field gradients (64 atoms, 60 k-points): 43 s on 16 vCPUs (AMD EPYC).", "r²SCAN+rVV10 single point (64 atoms, 60 k-points): 72 s on 16 vCPUs (AMD EPYC).", "Together these used 31 vCPU-minutes."]}}